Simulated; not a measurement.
{"formula": "Yb4Ge3O9F6", "space_group": "Cmcm", "property": "Bader charges", "method": {"name": "r²SCAN, with Bader's analysis of the density", "program": "our DFT code", "known_error": "In our tests on over 100 crystals, our DFT code's and VASP's mean charges of an element differed by 0.01 e in the median, and by about 0.3 e at most, in perchlorates, where our DFT code's match a calculation with all the electrons."}, "notes": ["Sites are numbered by element in the order of the structure's list, and are given only where an element's atoms differ by 0.05 e or more.", "A Bader charge is not an oxidation state: in a salt it's usually smaller, and in an alloy it also counts how the atoms share the space.", "Our own script averages the atoms' charges, and gives any maximum of the density on a bond between two like atoms of a non-metal or metalloid to those atoms.", "The values leave out spin–orbit coupling.", "The remaining notes are on the crystal's structure and ground state.", "r²SCAN binds trivalent Yb too weakly, by about 0.6 eV for each Yb atom beyond its usual error, and divalent YbCl₂ by 0.4, in our tests against measurement. It also puts Yb's filled 4f levels too high, which narrows the gap of a compound of divalent Yb or closes it.", "Beside the open 4f shell of trivalent Ce, Eu or Yb, the gap in r²SCAN usually opens at the 4f levels, and was 4 to 8 times too narrow in our tests on five oxides.", "With spin–orbit coupling a gap in r²SCAN is usually too narrow, so it needn't be nearer the real one than the gap without.", "r²SCAN can choose the wrong magnetic order, or give one to a crystal that really has none."], "caution": "The crystal's structure or ground state is in some doubt; see the notes after the results.", "values": {"mean_charges_e": {"Yb": 2.3, "Ge": 2.51, "O": -1.33, "F": -0.8}, "charges_of_unlike_sites_e": {"Ge1": 2.59, "Ge2": 2.48}, "mean_basin_volumes_Å3": {"Yb": 11.9, "Ge": 7.1, "O": 13.6, "F": 14.1}}, "structure": {"cell": {"a": 14.775, "b": 10.664, "c": 7.008}, "sites": [["Yb", "8g", 0.1282, 0.2079, 0.25], ["Yb", "8g", 0.1454, 0.562, 0.25], ["Ge", "4a", 0, 0, 0], ["Ge", "8g", 0.1565, 0.8812, 0.25], ["O", "4c", 0, 0.0576, 0.25], ["O", "8g", 0.2109, 0.025, 0.25], ["O", "8g", 0.2203, 0.7451, 0.25], ["O", "16h", 0.0892, 0.1259, 0.5418], ["F", "4c", 0, 0.3054, 0.25], ["F", "4c", 0, 0.5919, 0.25], ["F", "16h", 0.1422, 0.3879, 0.0615]], "relaxed_in": "r²SCAN", "starting_structure": "a calculated one from the Materials Project"}, "ground_state": {"method": "r²SCAN", "program": "our DFT code", "energy_above_hull_meV_per_atom": 0, "magnetic_order": "ferromagnetic", "kind_of_order_is_decided_in_this_method": false}, "notes_on_the_results": {"notes": ["The remaining notes are on the crystal's structure and ground state.", "The magnetic order is undecided, since the lowest states are too close to rank with confidence.", "The gap depends on the order: in r²SCAN and on the same k-points, another state, with opposed spins and no net moment, has a gap that is 0.10 eV wider.", "The ground state's band edges weren't searched for again with spin–orbit coupling, so its gap with that may be too wide."]}, "run_times": {"this_property": ["Our DFT code, r²SCAN single point with Bader charges (44 atoms, 72 k-points, spin-polarised): 5.8 min on 16 vCPUs (AMD EPYC)."]}}